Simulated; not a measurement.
{"formula": "SrTa4O11", "space_group": "P6_322", "property": "surface energy and band edges", "of": {"face": "(1 1 -2 0)", "termination": "2 O, with half a plane of O at 0.82 Å, 2 Ta at 1.25 Å, TaO2 at 1.42 Å and 2 O at 1.76 Å beneath it as cut"}, "method": {"name": "r²SCAN on a slab, with HSE06 for the band edges that are marked so", "program": "dft", "known_error": "In our tests on ten faces, ionisation energies were on average 0.4 eV off in HSE06 and 0.8 in r²SCAN, and up to 1.1 and 1.7 too low (MgO), and seven faces' affinities 0.3 and 0.4 eV off on average, and up to 0.9 and 1.2; the surface energy is untested."}, "notes": ["The band edges are the crystal's own, and leave out the face's states in the gap.", "The cut isn't flat, but goes round some atoms.", "The cut breaks 10.4 Ta–O (1.98 to 2.50 Å) and 3.0 Sr–O (2.52 Å) bonds per nm², for the two new faces together.", "The slab is bare and stoichiometric. A learned potential (PET-OMat) chose its cut and starting positions, from which r²SCAN relaxed it, with its middle held. A reconstruction may have been missed.", "The remaining notes are on the crystal's structure and ground state.", "In a wide-gap oxide of Ti, V, Nb, Ta, Mo or W, the gap in r²SCAN is typically 0 to 15% below the measured edge of absorption, by our tests.", "With spin–orbit coupling a gap in r²SCAN is usually too narrow, so it needn't be nearer the real one than the gap without."], "values": {"surface_energy_J_per_m2": 1.1, "ionisation_energy_eV": 8.09, "electron_affinity_eV": 4.04, "ionisation_energy_hse06_eV": 8.88, "electron_affinity_hse06_eV": 3.78, "gap_at_face_eV": 3.12, "filled_surface_states_above_valence_top_eV": 0.93, "tensile_surface_stress_averaged_over_directions_N_per_m": 3.9, "outer_atoms_move_out_from_slab_middle_A": {"O": -0.08}}, "structure": {"cell": {"a": 6.263, "c": 12.356}, "sites": [["Sr", "2c", "1/3", "2/3", 0.25], ["Ta", "2d", "1/3", "2/3", 0.75], ["Ta", "6g", 0.6433, 0, 0], ["O", "4f", "1/3", "2/3", 0.0342], ["O", "6g", 0.2448, 0, 0], ["O", "12i", 0.0624, 0.4343, 0.6542]], "relaxed_in": "r²SCAN", "starting_structure": "a measured one from the Crystallography Open Database", "slab": {"atoms": 192, "thickness_A": 18.8, "surface_cell": {"a": 10.85, "b": 12.36, "gamma": 90.0}}}, "ground_state": {"method": "r²SCAN", "program": "dft", "energy_above_hull_meV_per_atom": 0, "magnetic_order": "none"}, "notes_on_the_results": {"notes": ["The values leave out spin–orbit coupling, which takes the crystal's gap from 4.05 to 3.84 eV, and can move both band edges."]}, "run_times": {"this_property": ["The learned potential PET-OMat, first guess at the structure, which DFT may not use (32 atoms): 7 s on 4 vCPUs (AMD EPYC).", "The learned potential PET-OMat, screening and relaxations of candidate slabs, 5 runs: from 3.7 min (at most 128 atoms, 1 face) to 11 min (at most 200 atoms, 4 faces) on 16 vCPUs, summing to 33 min.", "r²SCAN relaxation in a fixed cell, 8 runs (cell with vacuum): from 3.4 min (64 atoms, 6 k-points, 5 steps) to 59 min (192 atoms, 4 k-points, 9 steps) on 16 vCPUs (AMD EPYC), summing to 2.8 h.", "r²SCAN single point, 13 runs: from 25 s (96 atoms, 2 k-points, cell with vacuum) to 20 min (160 atoms, 8 k-points, cell with vacuum) on 16 vCPUs, summing to 81 min.", "r²SCAN single point, 5 runs: from 30 s (32 atoms, 40 k-points) to 40 s (32 atoms, 48 k-points) on 4 vCPUs (AMD EPYC), summing to 2.9 min.", "r²SCAN single point, 2 runs (160 atoms, 36 k-points, cell with vacuum): 37 to 38 min each on 32 vCPUs (AMD EPYC).", "r²SCAN single point with band energies, 4 runs (cell with vacuum): from 7.1 min (96 atoms, 8 k-points, bands at 14 k-points) to 37 min (192 atoms, 4 k-points, bands at 12 k-points) on 16 vCPUs (AMD EPYC), summing to 93 min.", "r²SCAN single point with band energies, 2 runs (32 atoms, bands at 1 k-point): 11 s (18 k-points) and 12 s (32 k-points) on 4 vCPUs (AMD EPYC).", "HSE06 single point with band energies (32 atoms, 18 k-points, bands at 4 k-points): 3.6 min on 16 vCPUs (Intel Xeon).", "HSE06 single point (64 atoms, 2 k-points, cell with vacuum): 8.1 min on 16 vCPUs (AMD EPYC).", "HSE06 single point, 2 runs (2 k-points, cell with vacuum): 14 min (96 atoms) and 42 min (128 atoms) on 32 vCPUs (AMD EPYC).", "Together these used 173 vCPU-hours.", "These runs were for 6 cuts of its faces together."]}}